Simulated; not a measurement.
{"formula": "Ti4C2ON", "space_group": "P2/m", "property": "Bader charges", "method": {"name": "r²SCAN, with Bader's analysis of the density", "program": "our DFT code", "known_error": "In our tests on over 100 crystals, our DFT code's and VASP's mean charges of an element differed by 0.01 e in the median, and by about 0.3 e at most, in perchlorates, where our DFT code's match a calculation with all the electrons."}, "notes": ["A Bader charge is not an oxidation state: in a salt it's usually smaller, and in an alloy it also counts how the atoms share the space.", "Our own script averages the atoms' charges, and gives any maximum of the density on a bond between two like atoms of a non-metal or metalloid to those atoms.", "Electrons between the atoms, as in an electride, count as an atom's unless the density has a maximum there."], "values": {"mean_charges_e": {"Ti": 1.79, "C": -1.97, "O": -1.44, "N": -1.8}, "mean_basin_volumes_Å3": {"Ti": 7.9, "C": 12.2, "O": 11.0, "N": 11.9}}, "structure": {"cell": {"a": 5.247, "b": 3.019, "c": 5.285, "beta": 109.31}, "sites": [["Ti", "2m", 0.2619, 0, 0.7649], ["Ti", "2n", 0.2547, 0.5, 0.2413], ["C", "1a", 0, 0, 0], ["C", "1e", 0.5, 0.5, 0], ["O", "1f", 0, 0.5, 0.5], ["N", "1g", 0.5, 0, 0.5]], "relaxed_in": "r²SCAN", "starting_structure": "a calculated one from the Alexandria database"}, "ground_state": {"method": "r²SCAN", "program": "our DFT code", "energy_above_hull_meV_per_atom": 9, "magnetic_order": "none"}, "run_times": {"this_property": ["Our DFT code, r²SCAN single point with Bader charges (8 atoms, 1,024 k-points): 10 s on 16 vCPUs (AMD EPYC)."]}}